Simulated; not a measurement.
{"formula": "Sr2Pd4Ga3Al", "space_group": "P-4m2", "property": "electric field gradients and quadrupole couplings", "method": {"name": "r²SCAN", "program": "our DFT code", "known_error": "In our tests on 74 crystals, 83 quadrupole couplings of various elements lay typically 10% from the measured ones, and within 25% four times in five, though small ones can be far off."}, "notes": ["The gradients are for atoms at rest. Vzz is the tensor's principal value of largest size. A coupling is the size of eQVzz/h, for the isotope's tabulated quadrupole moment Q (Stone, IAEA, INDC(NDS)-0833, 2021). A site's number counts its element's sites in the structure's order."], "caution": "Some of these results are doubtful; see the notes after them.", "structure": {"cell": {"a": 4.435, "c": 10.139}, "sites": [["Sr", "2g", 0, 0.5, 0.2435], ["Pd", "1a", 0, 0, 0], ["Pd", "1b", 0.5, 0.5, 0], ["Pd", "2g", 0, 0.5, 0.6276], ["Ga", "1c", 0.5, 0.5, 0.5], ["Ga", "2g", 0, 0.5, 0.8796], ["Al", "1d", 0, 0, 0.5]], "relaxed_in": "r²SCAN", "starting_structure": "a calculated one from the Alexandria database"}, "values": {"sites": {"Sr": {"Vzz_1e21_V_per_m2": 0.81, "asymmetry": 0.62, "isotope": "87Sr", "quadrupole_coupling_size_MHz": 6.01, "highest_NQR_line_MHz": 0.969}, "Pd1": {"Vzz_1e21_V_per_m2": 8.39, "asymmetry": 0.0, "isotope": "105Pd", "quadrupole_coupling_size_MHz": 134, "highest_NQR_line_MHz": 40.2}, "Pd2": {"Vzz_1e21_V_per_m2": 8.22, "asymmetry": 0.0, "isotope": "105Pd", "quadrupole_coupling_size_MHz": 131, "highest_NQR_line_MHz": 39.4}, "Pd3": {"Vzz_1e21_V_per_m2": -2.28, "asymmetry": 0.7, "isotope": "105Pd", "quadrupole_coupling_size_MHz": 36.4, "highest_NQR_line_MHz": 10.1}, "Ga1": {"Vzz_1e21_V_per_m2": 0.36, "asymmetry": 0.0, "isotope": "69Ga", "quadrupole_coupling_size_MHz": 1.47, "highest_NQR_line_MHz": 0.734}, "Ga2": {"Vzz_1e21_V_per_m2": -2.73, "asymmetry": 0.04, "isotope": "69Ga", "quadrupole_coupling_size_MHz": 11.3, "highest_NQR_line_MHz": 5.64}, "Al": {"Vzz_1e21_V_per_m2": -0.24, "asymmetry": 0.0, "Vzz_axis": "along c", "isotope": "27Al", "quadrupole_coupling_size_MHz": 0.834, "highest_NQR_line_MHz": 0.25}}}, "ground_state": {"method": "r²SCAN", "program": "our DFT code", "energy_above_hull_meV_per_atom": 30, "magnetic_order": "none"}, "notes_on_the_results": {"notes": ["At Al, a coarser mesh of k-points changes the gradient by 5%.", "By Löwdin's projections, Al's p orbital along the axis of Vzz holds 0.72 electrons, and the two across it 0.66 each on average. These counts move charge from anions to cations, so they compare only between sites with like neighbours, and to about 0.03 electron. In our tests an imbalance of under 0.2 electron followed the gradient poorly.", "The gradient at Pd1, Pd2 and Pd3 is what is left of large parts that cancel. In our repeats of gradients over 0.3 × 10²¹ V/m² that passed our other checks, our DFT code's and VASP's sizes differed by over a quarter at 3 of 36 sites of Pd and 12 of 55 of Pt.", "At Sr, Pd1, Pd2, Pd3, Ga1 and Ga2, a coarser mesh of k-points may change the gradient by up to a quarter, or by 0.04 × 10²¹ V/m² where it is small."]}, "run_times": {"this_property": ["Our DFT code, r²SCAN single point with electric field gradients, 2 runs (10 atoms): 18 s (968 k-points) and 29 s (1,960 k-points) on 16 vCPUs (AMD EPYC).", "Our DFT code, r²SCAN single point (10 atoms, 432 k-points): 23 s on 4 vCPUs (AMD EPYC).", "Together these used 14 vCPU-minutes."]}}